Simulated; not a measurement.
{"formula": "La2O2(O2)", "space_group": "C2/m", "property": "vacancy", "of": {"defect": "La vacancy", "charge": 0}, "method": {"name": "r²SCAN supercell, relaxed in a fixed cell", "program": "dft", "known_error": "In 25 pure metals the vacancy's energy was 0.3 eV from the measured one on average and up to 1.1 eV off, and five vacancies other than O's in compounds with a gap were 0.2 to 1.1 eV too low; no alloy or metallic compound was checked, and of magnetic compounds only two oxides, whose O vacancies were 0.3 and 0.9 eV too high."}, "notes": ["Those differ slightly, which adds to the error of any difference between the runs, and can by itself fail a check.", "It is in a supercell of 72 atoms that repeats every 10.0 Å.", "In the compound the chemical potential of La is at most its element's, and wherever it is lower, the vacancy costs less by as much.", "Only the neutral defect was calculated, though in a crystal with a gap a charged one may cost less.", "The remaining notes are on the crystal's structure and ground state.", "The gap in r²SCAN is typically 20 to 30% too narrow, by our tests."], "caution": "Some of these results are doubtful; see the notes after them.", "values": {"formation_energy_with_its_atom_put_in_its_element_eV": 13.12, "the_same_with_no_atom_moved_eV": 14.77, "element_as": "double hcp La (space group P6_3/mmc)", "change_of_net_moment_muB": 3.0}, "structure": {"cell": {"a": 6.811, "b": 4.126, "c": 6.684, "beta": 97.84}, "sites": [["La", "4i", 0.2009, 0, 0.2312], ["O", "4i", 0.1533, 0, 0.8614], ["O", "4i", 0.4271, 0, 0.5728]], "relaxed_in": "r²SCAN", "starting_structure": "a calculated one from the Open Quantum Materials Database"}, "ground_state": {"method": "r²SCAN", "program": "dft", "energy_above_hull_meV_per_atom": 0, "magnetic_order": "none"}, "notes_on_the_results": {"notes": ["Relaxing moves the nearest atoms: 8 O by between 0.02 Å inwards and 0.35 Å outwards.", "The crystal's gap in r²SCAN is 3.96 eV, and the vacancy leaves 3.0 empty states in it, about 0.4 eV above the valence band.", "Many real oxides, nitrides and halides trap a hole on one or two anions beside a cation's vacancy, and a functional without exact exchange tends to spread it. So such a vacancy's empty levels may lie much deeper in the gap, and nothing here shows that it is a shallow acceptor.", "A learned potential (PET-OMat) gave DFT its first guess. It also pushed the atoms around this vacancy to look for other minima, and the lowest that it reached in that way led DFT to the same energy as another starting structure. From the undistorted crystal, DFT reached the same energy. Four further starting structures for DFT had a new bond between two of the vacancy's anions. Those gave no clearly lower form. Also relaxed: the same site from a starting structure with bonded anions, 0.02 eV higher (its largest move is O's 1.36 Å and its shortest new contact is O–O at 1.33 Å); the same site from a starting structure with bonded anions, 0.41 eV higher (its largest move is O's 1.37 Å, its shortest new contact is O–O at 1.33 Å and its highest filled level lies about 0.4 eV above the valence band); the same site from a starting structure with bonded anions, 0.44 eV higher (its largest move is O's 1.51 Å and its shortest new contact is O–O at 1.36 Å); the same site from a starting structure with bonded anions, 0.50 eV higher."]}, "run_times": {"this_property": ["The learned potential PET-OMat, relaxations of a supercell with a vacancy (71 atoms, 1 defect position): 42 s on 16 vCPUs (Intel Xeon).", "r²SCAN relaxation in a fixed cell, 15 runs (9 k-points): from 37 s (72 atoms, 6 steps) to 4.9 min (71 atoms, spin-polarised, 12 steps) on 16 vCPUs (AMD EPYC), summing to 27 min.", "r²SCAN single point, 21 runs (71 atoms, spin-polarised): from 44 s to 4.9 min (both of those: 9 k-points) on 16 vCPUs (AMD EPYC), summing to 33 min.", "r²SCAN single point, 2 runs (6 atoms): 7 s (108 k-points) and 7 s (192 k-points) on 4 vCPUs (AMD EPYC).", "r²SCAN single point, 2 runs (71 atoms, 9 k-points, spin-polarised): 2.2 to 2.9 min each on 16 vCPUs (AMD EPYC).", "Together these used 18 vCPU-hours.", "Its runs, timed or not, include those on the perfect crystal, but not any shared ones behind its element's energy."]}}